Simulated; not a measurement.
{"kind": "a ferroelectric domain wall's energy and its barrier to moving", "material": "Hf₀.₇₅Zr₀.₂₅O₂ (ordered, with one Zr in each 12-atom cell)", "phase": "the polar orthorhombic phase (Pca2₁), with its long axis a, its polar and spacer layers of oxygen stacked along b, and its polar axis c. Its non-polar parent is taken as the cubic fluorite", "condition": "on its own relaxed lattice", "wall": "180° wall on (010), with the tetragonal pattern kept and the polar layers shifted by half a cell", "domains": "B is A under the operation (a,−b,−c) about a cation's site of the cubic fluorite. The tetragonal pattern is the oxygen columns' alternating shift along a.", "route": "As the wall moves, each oxygen stays within its own tetrahedron of cations.", "method": "Plane-wave PAW DFT at 0 K, with no applied field and no zero-point energy, in our DFT code, whose builds are named with the runs below. The main method is r²SCAN+rVV10, on whose forces the structures were relaxed. The periodic cell has 132 sites and two walls, and is 55 Å long. Its first two vectors are the single domain's, and its third was free. The two domains were joined at a plane and relaxed, from 1 start. The learned potential PET-MAD then relaxed 15 shaken or shifted copies of one wall, and found no other low form that passed our tests. The step is a climbing elastic band of 7 images, on which one wall moves by 5.03 Å to its next like place, everywhere at once. PET-MAD relaxed 6 starting paths, and DFT 2 of them, with steps that the potential proposed. For those starts and steps, a rough term for long-range electric fields was added to the potential. All that was done again in r²SCAN and PBEsol, each from its own relaxed crystal. The values in LDA and HSE06 are single points on the main method's structures, stretched to each one's own lattice, which tend to agree better than separate relaxations would. Our DFT code's energies are on a 4×4×1 k-mesh through Γ, where the relaxations had it shifted, at a cutoff of 540 eV (510 in HSE06). Its search for lower electronic states was on for each of those points, which were closed shells, without spin. A real wall moves far more easily, by small nuclei and with the help of heat.", "numerical_checks": "In a few early wurtzites and PbTiO₃, VASP's wall energies and barriers on the same structures lay within 3% of these. In 19 walls a search three times as wide changed no energy by over 0.1%, and lowered no barrier by over 3.4 mJ/m² (7%). In short cells of 17 wurtzites and PbTiO₃ the RPA's wall energies lay 3 to 14% over r²SCAN's, and its barriers within 9%. In AgI, CuI and CuBr its energies were 25 to 290% higher, and its barriers up to 41%. In nine fluorites its energies lay within 3%, but for the Pbca wall's, which were about 10 mJ/m² (35 to 71%) lower, and its barriers were up to 54% higher. In longer cells GaN's values moved by under 1%, and the energy and barrier of PbTiO₃'s 90° wall by 1.5 and 11%.", "series": ["Domain walls in Hf₀.₇₅Zr₀.₂₅O₂ (ordered, with one Zr in each 12-atom cell), on its own relaxed lattice, changing the wall", "The 180° wall on (010), with the tetragonal pattern kept and the polar layers shifted by half a cell, moving so that each oxygen stays within its own tetrahedron of cations, in crystals of the fluorite family on their own lattices, changing the crystal"], "lab_check": "No measured wall energy, barrier or binding energy was found for HfO₂ or ZrO₂, so these values are unchecked. Of the first twelve 180° walls calculated in Hf₀.₅Zr₀.₅O₂, the main method's lowest is the one that is locally Pbca, which is the one that has been imaged (PMC8814215). That is a weak test, since earlier calculations agree. A preprint's line scans find more La at two of HfO₂'s walls than in the domains (arXiv:2603.15041), and our mark, set beforehand, was that La paired with a vacancy binds by over 0.05 eV at more than half of the walls. It does so at four of the six that were calculated, one of them by only 0.07 eV, and the other two give no binding, since the vacancy hops. That too is weak, as it tests only a sign, and our rule for telling a hop was settled after those runs.", "doubts": ["Some of these results are doubtful; see the notes after them."], "wall_energy_mJ_per_m2": {"r²SCAN+rVV10": 373.1, "r²SCAN": 347.8, "PBEsol": 347.3, "LDA": 374.4, "HSE06": 329.6}, "barrier_to_one_step_mJ_per_m2": {"r²SCAN+rVV10": 96.3, "r²SCAN": 62.0, "PBEsol": 94.7, "LDA": 143.7, "HSE06": 48.2}, "agreement": "The methods agree on the sign of the wall's energy, and span 12% of the largest value. The methods agree on the sign of the barrier, and span 66% of the largest value.", "frame": "The wall lies in the xy plane, with the domain A above it and B below, and a step moves it upwards, so that B grows. From the non-polar parent, A's cations are shifted against its anions towards +x, and B's towards −x, and at a 90° wall both towards +z as well. A row is a line of atoms along x.", "in_r²SCAN+rVV10": {"single_domain": {"lattice_Å": {"a": 5.241, "b": 5.028, "c": 5.053}, "change_of_polarisation_as_the_wall_passes_by_Berry_phases_µC_per_cm2": 108.0}, "expansion_across_the_wall_pm": 8, "offset_of_A's_cation_lattice_from_B's_along_x_and_y_pm": [-12, 0], "rows_across_the_wall": {"columns": "element, height above the wall (Å), shift along x (Å) from the middle of its four cations in the cubic parent", "rows": ["O -8.8 0.569", "O -8.8 0.558", "O -6.3 0.008", "O -6.3 0.007", "O -3.8 0.476", "O -3.8 0.505", "O -1.3 0.038", "O -1.3 -0.048", "O 1.3 -0.040", "O 1.3 0.049", "O 3.8 -0.477", "O 3.8 -0.504", "O 6.3 -0.008", "O 6.3 -0.006", "O 8.8 -0.570", "O 8.8 -0.559"]}, "bonds_and_charges": {"about": "An ion's neighbours are the counter-ions within 1.27 times the mean of its three shortest bonds.", "in_a_domain": {"Hf": {"ions_by_number_of_neighbours": {"7": 3}, "shortest_mean_longest_bond_Å": [2.028, 2.144, 2.234], "least_and_most_Bader_charge": [2.73, 2.73]}, "O": {"least_and_most_Bader_charge": [-1.37, -1.35]}, "Zr": {"ions_by_number_of_neighbours": {"7": 1}, "shortest_mean_longest_bond_Å": [2.034, 2.159, 2.252], "least_and_most_Bader_charge": [2.69, 2.69]}}, "within_2.9_Å_of_the_wall": {"Hf": {"ions_by_number_of_neighbours": {"7": 4, "8": 1}, "shortest_mean_longest_bond_Å": [2.018, 2.169, 2.378], "least_and_most_Bader_charge": [2.74, 2.74]}, "O": {"least_and_most_Bader_charge": [-1.38, -1.35]}, "Zr": {"ions_by_number_of_neighbours": {"8": 1}, "shortest_mean_longest_bond_Å": [2.076, 2.232, 2.392], "least_and_most_Bader_charge": [2.69, 2.69]}}, "the_same_at_the_top_of_the_step": {"Zr": {"ions_by_number_of_neighbours": {"7": 2}, "shortest_mean_longest_bond_Å": [2.009, 2.162, 2.295], "least_and_most_Bader_charge": [2.7, 2.7]}, "Hf": {"ions_by_number_of_neighbours": {"6": 2, "7": 2}, "shortest_mean_longest_bond_Å": [2.013, 2.119, 2.281], "least_and_most_Bader_charge": [2.73, 2.74]}, "O": {"least_and_most_Bader_charge": [-1.37, -1.34]}}}, "step": {"wall's_area_in_the_cell_Å2": 26.5, "images'_energies_meV": [0, 18, 43, 99, 148, 159, 126, 40, 0], "share_of_the_step's_dipole_by_formal_charges": [0.0, 0.08, 0.13, 0.25, 0.37, 0.47, 0.7, 0.88, 1.0], "furthest_move": "O, by 0.79 Å", "order": "The cell's 4 moving rows go partly out of step.", "field_that_would_tilt_every_image_below_the_start_to_first_order_MV_per_cm": 4.5}}, "in_r²SCAN": {"lattice_Å": {"a": 5.256, "b": 5.04, "c": 5.068}, "change_of_polarisation_as_the_wall_passes_by_Berry_phases_µC_per_cm2": 104.1}, "in_PBEsol": {"lattice_Å": {"a": 5.235, "b": 5.026, "c": 5.049}, "change_of_polarisation_as_the_wall_passes_by_Berry_phases_µC_per_cm2": 108.8}, "band_edges": {"about": "On the k-mesh, with the potentials lined up in the middles of the domains.", "r²SCAN+rVV10": {"gap_of_a_single_domain_eV": 4.695, "gap_of_the_cell_with_walls_eV": 4.569, "shifts_of_its_valence_and_conduction_edges_eV": [0.12, -0.01]}, "HSE06": {"gap_of_a_single_domain_eV": 5.816, "gap_of_the_cell_with_walls_eV": 5.682, "shifts_of_its_valence_and_conduction_edges_eV": [0.13, -0.01]}}, "structure_in_r²SCAN+rVV10": {"about": "The atoms within 5.5 Å of the plane where the domains were joined, in Å.", "cell": [[5.053, 0.0, 0.0], [0.0, 5.241, 0.0], [-0.151, -0.002, 55.474]], "atoms": ["Zr 0.039 0.154 -5.132", "Hf 2.566 2.468 -5.140", "O 1.809 0.759 -4.092", "O 4.320 1.897 -4.093", "O 1.827 3.366 -3.493", "O 4.361 4.527 -3.465", "Hf 0.088 2.759 -2.464", "Hf 2.609 -0.128 -2.462", "O 1.350 1.510 -1.319", "O 3.868 1.126 -1.319", "O 1.264 4.178 -1.205", "O 3.781 3.680 -1.205", "Zr 0.003 0.059 0.007", "Hf 2.529 2.573 0.007", "O 1.188 1.126 1.336", "O 3.707 1.510 1.335", "O 1.278 3.680 1.221", "O 3.796 4.178 1.221", "Hf -0.083 2.760 2.478", "Hf 2.449 -0.128 2.476", "O 0.736 1.898 4.110", "O 3.248 0.760 4.109", "O 0.698 4.528 3.482", "O 3.231 3.367 3.509", "Zr -0.035 0.154 5.147", "Hf 2.491 2.469 5.155"]}, "notes_on_the_results": {"doubts": ["In r²SCAN+rVV10: The cell's two walls aren't alike, so the energy rests on their mean, while the step is one's."]}, "run_times": ["r²SCAN+rVV10 relaxation of the unit cell in our DFT code, with starts or steps proposed by the learned potential PET-MAD, and its Berry phases (12 atoms): 70 s on 8 vCPUs (AMD EPYC).", "r²SCAN+rVV10 relaxations and elastic bands of a clean wall in our DFT code, with starts or steps proposed by the learned potential PET-MAD and a rough term for long-range fields (132 atoms): 9,185 s on 16 vCPUs (Intel Xeon).", "r²SCAN+rVV10 single points in our DFT code, with a search for lower electronic states (132 atoms): 883 s on 16 vCPUs (AMD EPYC).", "LDA relaxation of the unit cell in our DFT code, with starts or steps proposed by the learned potential PET-MAD, and its Berry phases (12 atoms): 78 s on 8 vCPUs (AMD EPYC).", "LDA single points in our DFT code, with a search for lower electronic states (132 atoms): 248 s on 16 vCPUs (AMD EPYC).", "HSE06 relaxation of the unit cell in our DFT code, with starts or steps proposed by the learned potential PET-MAD (12 atoms): 181 s on 8 vCPUs (Intel Xeon).", "HSE06 single points in our DFT code, with a search for lower electronic states (132 atoms): 15,947 s on 32 vCPUs (Intel Xeon).", "r²SCAN relaxation of the unit cell in our DFT code, with starts or steps proposed by the learned potential PET-MAD, and its Berry phases (12 atoms): 200 s on 8 vCPUs (AMD EPYC).", "r²SCAN relaxations and elastic bands of a clean wall in our DFT code, with starts or steps proposed by the learned potential PET-MAD and a rough term for long-range fields (132 atoms): 15,460 s on 16 vCPUs (Intel Xeon).", "r²SCAN single points in our DFT code, with a search for lower electronic states (132 atoms): 2,070 s on 16 vCPUs (Intel Xeon).", "PBEsol relaxation of the unit cell in our DFT code, with starts or steps proposed by the learned potential PET-MAD, and its Berry phases (12 atoms): 93 s on 8 vCPUs (AMD EPYC).", "PBEsol relaxations and elastic bands of a clean wall in our DFT code, with starts or steps proposed by the learned potential PET-MAD and a rough term for long-range fields (132 atoms): 4,570 s on 16 vCPUs (AMD EPYC).", "PBEsol single points in our DFT code, with a search for lower electronic states (132 atoms): 249 s on 16 vCPUs (AMD EPYC)."]}